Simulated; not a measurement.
{"formula": "MnCr2IrO8", "space_group": "Cmmm", "property": "Mössbauer parameters", "of": {"nucleus": "193Ir"}, "method": {"name": "r²SCAN", "program": "dft", "known_error": "These runs use the DFT code's usual PAW data, as the ground state did."}, "notes": ["The hyperfine field rests on the calculated magnetic order, leaves out its orbital and dipolar parts, which can be as large, and isn't given as a value. It has hardly been tested at this nucleus, and may be several times off.", "Spin–orbit coupling is left out, which can move the gradients at and beside Ir. In our tests it moved some heavy elements' by next to nothing, and Bi's in Bi₂Se₃ by over half.", "The gradients are those of the magnetic state, whose order, uneven filling of the orbitals or slight distortion can give a site a gradient or an asymmetry that the structure's symmetry forbids.", "The gradient at Ir depends on how its open d shell is filled, which spin–orbit coupling, left out here, can change. In our tests on four salts of Fe with nearly degenerate d orbitals, the splittings were mostly 1.6 to 3 times too large.", "The remaining notes are on the crystal's structure and ground state.", "The magnetic orders were compared without spin–orbit coupling, which is strong on Ir, and can change which is lowest.", "r²SCAN+U can choose the wrong magnetic order, or give one to a crystal that really has none."], "caution": "The crystal's structure or ground state is in some doubt; see the notes after the results.", "structure": {"cell": {"a": 6.286, "b": 6.317, "c": 5.942}, "sites": [["Mn", "2a", 0, 0, 0], ["Cr", "4l", 0, 0.5, 0.2454], ["Ir", "2d", 0, 0, 0.5], ["O", "4g", 0.3035, 0, 0], ["O", "4h", 0.3072, 0, 0.5], ["O", "8n", 0, 0.1948, 0.2434]], "relaxed_in": "r²SCAN+U (U = 1.7 eV on Mn and 1 eV on Cr)", "starting_structure": "a calculated one from the Alexandria database"}, "values": {"sites": {"Ir": {"isomer_shift_mm_per_s": -0.3, "quadrupole_splitting_mm_per_s": 2.39, "Vzz_1e21_V_per_m2": 14.8, "asymmetry": 0.52, "Vzz_axis": "along a (towards a neighbouring O)", "contact_hyperfine_field_T": null}}}, "ground_state": {"method": "r²SCAN+U", "program": "dft", "energy_above_hull_meV_per_atom": 5, "magnetic_order": "ferrimagnetic", "kind_of_order_is_decided_in_this_method": false}, "notes_on_the_results": {"notes": ["The parameters are for atoms at rest. Velocities are for the γ ray of 73 keV. They are calculated without the U, on the structure and in the magnetic order that r²SCAN+U gave. The splitting has the sign of eQVzz, for the ground level's tabulated quadrupole moment Q of +751 mb (Stone, IAEA, INDC(NDS)-0833, 2021).", "At Ir the calculation gives a contact hyperfine field of +83.9 T, counted as positive along the crystal's net spin moment.", "By Löwdin's projections in the DFT code, Ir's d orbitals hold 6.85 electrons, and dxy + dx²−y² − (dxz + dyz)/2 − dz² is +0.32, with z along the axis of Vzz. These counts move charge from anions to cations, so they compare only between sites with like neighbours, and to about 0.03 electron. A positive imbalance makes Vzz more positive, but uneven p orbitals, which aren't counted, often outweigh it.", "The isomer shift is against Ir metal, from the density at the nucleus by a straight line that is fitted to the measured shifts of 7 sites. So few sites make the known error itself unsure, and five of them are complex ions, which we calculated in salts of our own choice.", "The remaining notes are on the crystal's structure and ground state.", "The magnetic order is undecided, since the lowest states are too close to rank with confidence.", "The electrons with a U may settle in several states, and this is the lowest that a search found in this cell.", "The crystal comes out as a metal with its U, which suits insulators: a U favours moments, and an order of charges or orbitals that would open a gap can be missed."]}, "run_times": {"this_property": ["r²SCAN single point with electric field gradients (12 atoms, 1,568 k-points, spin-polarised): 71 s on 16 vCPUs (Intel Xeon).", "r²SCAN single point with electric field gradients on a coarser k-mesh as a check (12 atoms, 720 k-points, spin-polarised): 65 s on 4 vCPUs (Intel Xeon).", "r²SCAN single point (12 atoms, 72 k-points, spin-polarised): 23 s on 4 vCPUs (AMD EPYC).", "r²SCAN single point, 2 runs (12 atoms, 720 k-points, spin-polarised): 33 to 35 s each on 16 vCPUs (AMD EPYC).", "Together these used 43 vCPU-minutes."]}}